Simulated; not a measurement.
{"material": "YPb₃ on ZnO(000-1)", "family": "contacts to zinc oxide and gallium oxide", "design": {"semiconductor": "ZnO", "face": "(000-1)", "contact": "YPb3"}, "name": "YPb₃ on ZnO(000-1)", "semiconductor": "ZnO", "semiconductor_face": "(000-1)", "contact": "YPb3", "contact_structure": "relaxed from COD 1522335", "contact_space_group": "Pm-3m", "spin": "none, so any magnetic order is left out", "terminating_element": null, "segregated_element": null, "method": "Periodic cells of alternating semiconductor and contact, each with two interfaces and its own orientation of the contact, which takes the strain. The learned potential PET-MAD chose each cell's endings and arrangement. Our DFT code then relaxed all but the semiconductor's middle in r²SCAN (with that build's own PAW datasets, at 540 eV). That build's own runs of the bulk crystals set its energies and levels against tables of the crystals' lattices, energies of formation and HSE06 band edges. Those tables and the comparison with measurements were made beforehand, with older builds of our DFT code. The potential searched the cell twice, on slabs with 6 and with 12 Å of the contact, and the first structure was kept unless the second was over 0.02 J/m² lower by that potential. A barrier joins r²SCAN's Fermi level to the bulk's HSE06 band edges through the electrostatic potential in that middle, with spin–orbit coupling in the valence edge. It is the named face's, and the interface energy is the mean of that face's and the opposite one's. The interface energy is against the bulk semiconductor and the strained contact, whose strain energy is the learned potential's, at the chemical potentials given, which are in the middle of any range that is left free, and against the pure element for any added atoms. That with no reservoir has each cell at the potentials that favour it least, of those that the two crystals allow. A relaxation has settled once its forces are under 0.12 eV/Å and the next step promises under 0.03 eV, or once they are under 0.35 eV/Å and two steps have gained under 0.03 eV.", "check_against_measurements": {"summary": "This method failed its comparison with measurements on such contacts. Against published electron barriers of 28 contacts on ZnO and β-Ga₂O₃, it was 0.57 eV off (root mean square), and 0.28 eV too low on average. The difference between two contacts was 0.75 eV off, which is worse than the 0.25 eV of predicting none, as it makes barriers vary with the metal far more than measured ones do. Compounds and interface energies are unchecked. That comparison came before the search was made to favour stoichiometric faces, and a rerun of most of its cases was still worse than predicting none. The calculated gaps of ZnO and β-Ga₂O₃ are only 2.50 and 4.19 eV, against a measured 3.35 (as quoted in Allen's thesis, University of Canterbury, 2008) and 4.88 (as quoted by Mock et al., Physical Review B 96, 245205, 2017), so hole barriers are probably too low. So these values are this method's, and aren't known to be a real contact's.", "properties": {}}, "notes": ["on this polar face the barrier is rough, as the potential's slope in the semiconductor's middle is followed in a straight line to the face", "every interface is clean and at 0 K; the search lets the outer 3 to 4 Å of each crystal mix, which for a reactive metal can take up most or all of the contact, as that may be only 11 Å thick", "the search is short and can miss the lowest arrangement, and the barriers have no image lowering or band bending", "the k-mesh is shifted to leave out the zone's centre, so states at a band's very edge aren't sampled; a negative barrier means that the Fermi level lies in the band, and its size is rough", "VASP supplied the band edges' small steps from the k-mesh to the true extrema, and the spin–orbit shift", "in choosing the cells, any more or less O than a stoichiometric face has was priced at whichever end of the semiconductor's range of chemical potentials favours it least", "the search could add or remove outer atoms, so the element that meets the contact needn't be the one that usually ends this face"], "caution": "Some of these results are doubtful; see the notes after them.", "electron_barrier_eV": null, "hole_barrier_eV": null, "hse06_band_gap_eV": 2.5, "interface_energy_J_per_m2": -2.01, "interface_energy_with_no_reservoir_J_per_m2": -0.93, "values_are": "means over the cells", "cells_without_a_result": 0, "barrier_standard_error_eV": null, "barrier_standard_error_is": null, "chemical_potentials_against_the_elements_eV": {"Zn": -1.64, "O": -1.64, "Y": -0.75, "Pb": -0.25}, "cells": [{"contact_face": "(111)", "contact_strains_percent": [-5.8, -5.8], "area_angstrom2": 36.3, "formula": "O36Pb14Y9Zn35", "electron_barrier_eV": null, "hole_barrier_eV": null, "interface_energy_J_per_m2": -2.01, "rough_electron_barrier_at_the_opposite_face_eV": null, "depth_of_the_deepest_atom_whose_bonding_differs_from_the_bulks_angstrom": 5.1, "k_mesh": [6, 6, 1], "largest_force_eV_per_angstrom": 0.282, "relaxation_settled": false, "thickest_mixed_layer_angstrom": 1.5, "contact_atoms": 23, "contact_atoms_over_3.6_angstrom_from_the_semiconductors": 15, "structure_from_the_learned_potential": {"lattice_angstrom": [[6.478, -0.0, 0.0], [3.239, 5.61, 0.0], [3.305, 0.173, 42.242]], "species": ["Pb", "Y", "Pb", "Pb", "Pb", "Pb", "Pb", "O", "Y", "Y", "O", "O", "Y", "O", "O", "Zn", "Zn", "Zn", "O", "O", "O", "Zn", "Zn", "Zn", "Zn", "Zn", "Zn", "Zn", "Zn", "O", "O", "O", "O", "Zn", "Zn", "Zn", "Zn", "O", "O", "O", "O", "Zn", "Zn", "Zn", "Zn", "O", "O", "O", "O", "Zn", "Zn", "Zn", "Zn", "O", "O", "O", "O", "Zn", "Zn", "Zn", "Zn", "O", "O", "O", "O", "Zn", "Zn", "Zn", "Zn", "O", "O", "O", "O", "Zn", "Zn", "Zn", "Zn", "O", "O", "Y", "Y", "O", "O", "Y", "Pb", "Pb", "Pb", "Pb", "Y", "Pb", "Pb", "Y", "Pb", "Pb"], "cartesian_positions_angstrom": [[6.649, 3.599, -18.737], [1.641, 0.713, -17.924], [3.247, 3.552, -17.138], [4.867, 0.953, -18.567], [5.37, 1.05, -15.424], [6.523, 4.156, -15.533], [1.933, 1.6, -14.802], [5.757, 4.262, -12.842], [3.654, 4.006, -13.271], [6.343, 2.107, -12.155], [8.916, 5.442, -12.148], [4.136, 2.238, -12.004], [3.396, 0.099, -11.469], [1.462, 1.123, -10.791], [6.51, 3.707, -10.2], [3.141, 5.333, -10.217], [4.382, 2.997, -10.113], [1.812, 2.834, -9.823], [6.505, 0.12, -7.406], [4.917, 2.87, -7.472], [1.604, 2.821, -7.646], [6.408, 4.118, -8.014], [5.125, 1.127, -8.531], [1.891, 0.774, -7.66], [3.299, 3.871, -7.978], [-0.023, 0.027, -5.42], [1.617, 2.824, -5.516], [3.279, -0.026, -5.691], [4.872, 2.788, -5.494], [4.81, 0.926, -4.914], [6.491, 3.754, -4.928], [1.659, 0.945, -4.957], [3.238, 3.741, -4.934], [4.858, 0.935, -2.929], [6.478, 3.74, -2.929], [1.619, 0.935, -2.929], [3.239, 3.74, -2.929], [0.0, 0.0, -2.296], [1.619, 2.805, -2.296], [3.239, -0.0, -2.296], [4.858, 2.805, -2.296], [0.0, 0.0, -0.316], [1.619, 2.805, -0.316], [3.239, -0.0, -0.316], [4.858, 2.805, -0.316], [4.858, 0.935, 0.316], [6.478, 3.74, 0.316], [1.619, 0.935, 0.316], [3.239, 3.74, 0.316], [4.858, 0.935, 2.296], [6.478, 3.74, 2.296], [1.619, 0.935, 2.296], [3.239, 3.74, 2.296], [0.0, 0.0, 2.929], [1.619, 2.805, 2.929], [3.239, -0.0, 2.929], [4.858, 2.805, 2.929], [-0.014, 0.033, 4.881], [1.606, 2.814, 4.897], [3.251, -0.052, 4.909], [4.858, 2.806, 4.905], [4.843, 0.934, 5.547], [6.473, 3.705, 5.629], [1.633, 0.93, 5.501], [3.23, 3.768, 5.495], [1.672, 0.941, 7.43], [3.243, 3.879, 7.426], [4.83, 0.98, 7.514], [6.455, 3.606, 7.633], [4.715, 2.812, 8.204], [1.723, 2.776, 8.19], [6.48, 0.113, 8.146], [6.496, 5.548, 8.145], [3.036, 2.43, 9.668], [6.132, 5.377, 10.059], [0.439, 0.374, 10.017], [4.389, 3.902, 11.081], [6.147, 1.606, 11.215], [7.455, 4.865, 11.39], [7.394, 2.906, 12.331], [4.355, 1.174, 12.427], [5.072, 3.435, 12.903], [2.241, 1.233, 13.089], [4.907, 5.149, 14.212], [8.086, 4.821, 15.141], [6.129, 2.09, 15.525], [1.874, 0.838, 17.446], [3.48, 3.596, 17.323], [6.701, 3.714, 18.33], [5.06, 0.862, 18.352], [3.828, -0.447, 21.484], [7.048, -0.405, 20.517], [5.492, 2.41, 21.295], [8.795, 2.312, 20.469]]}, "structure_relaxed_in_r2scan": {"lattice_angstrom": [[6.478, 0.0, 0.0], [3.239, 5.61, 0.0], [4.503, 0.242, 42.666]], "species": ["Pb", "Y", "Pb", "Pb", "Pb", "Pb", "Pb", "O", "Y", "Y", "O", "O", "Y", "O", "O", "Zn", "Zn", "Zn", "O", "O", "O", "Zn", "Zn", "Zn", "Zn", "Zn", "Zn", "Zn", "Zn", "O", "O", "O", "O", "Zn", "Zn", "Zn", "Zn", "O", "O", "O", "O", "Zn", "Zn", "Zn", "Zn", "O", "O", "O", "O", "Zn", "Zn", "Zn", "Zn", "O", "O", "O", "O", "Zn", "Zn", "Zn", "Zn", "O", "O", "O", "O", "Zn", "Zn", "Zn", "Zn", "O", "O", "O", "O", "Zn", "Zn", "Zn", "Zn", "O", "O", "Y", "Y", "O", "O", "Y", "Pb", "Pb", "Pb", "Pb", "Y", "Pb", "Pb", "Y", "Pb", "Pb"], "cartesian_positions_angstrom": [[6.17, 4.246, -18.982], [1.152, 1.379, -18.438], [2.771, 4.253, -17.565], [4.356, 1.616, -18.827], [5.512, 1.167, -15.592], [6.372, 4.205, -15.822], [2.244, 1.882, -15.277], [5.832, 4.161, -13.009], [3.702, 4.066, -13.145], [6.262, 2.081, -12.242], [8.791, 5.378, -12.17], [4.056, 2.211, -12.026], [3.426, -0.085, -11.476], [1.421, 0.845, -11.505], [6.735, 3.486, -10.4], [3.352, 5.345, -10.323], [4.159, 2.882, -10.156], [1.654, 2.218, -9.848], [6.65, 0.105, -7.407], [5.005, 2.841, -7.525], [1.668, 2.946, -7.486], [6.564, 4.089, -7.885], [5.412, 1.175, -8.566], [2.06, 0.736, -7.918], [3.328, 3.857, -8.043], [0.019, 0.031, -5.469], [1.649, 2.82, -5.501], [3.248, -0.037, -5.696], [4.89, 2.764, -5.542], [4.825, 0.901, -4.91], [6.49, 3.737, -4.894], [1.684, 0.944, -4.898], [3.29, 3.743, -4.902], [4.858, 0.935, -2.929], [6.478, 3.74, -2.929], [1.619, 0.935, -2.929], [3.239, 3.74, -2.929], [0.0, 0.0, -2.296], [1.619, 2.805, -2.296], [3.239, 0.0, -2.296], [4.858, 2.805, -2.296], [0.0, 0.0, -0.316], [1.619, 2.805, -0.316], [3.239, 0.0, -0.316], [4.858, 2.805, -0.316], [4.858, 0.935, 0.316], [6.478, 3.74, 0.316], [1.619, 0.935, 0.316], [3.239, 3.74, 0.316], [4.858, 0.935, 2.296], [6.478, 3.74, 2.296], [1.619, 0.935, 2.296], [3.239, 3.74, 2.296], [0.0, 0.0, 2.929], [1.619, 2.805, 2.929], [3.239, 0.0, 2.929], [4.858, 2.805, 2.929], [0.011, 0.047, 4.875], [1.619, 2.808, 4.896], [3.263, -0.051, 4.91], [4.888, 2.799, 4.904], [4.861, 0.926, 5.548], [6.494, 3.706, 5.634], [1.653, 0.929, 5.525], [3.252, 3.769, 5.447], [1.702, 0.954, 7.472], [3.275, 3.896, 7.363], [4.861, 0.956, 7.524], [6.499, 3.614, 7.654], [4.743, 2.806, 8.142], [1.789, 2.803, 8.176], [6.518, 0.094, 8.146], [6.522, 5.545, 8.177], [3.192, 2.523, 9.605], [6.26, 5.453, 10.129], [0.422, 0.196, 10.06], [4.561, 3.834, 11.149], [6.314, 1.606, 11.147], [7.657, 4.868, 11.294], [7.628, 2.863, 12.27], [4.636, 1.103, 12.527], [5.337, 3.418, 12.84], [2.49, 1.162, 12.974], [5.179, 5.125, 14.197], [8.275, 4.693, 15.07], [6.386, 1.932, 15.365], [2.191, 0.904, 17.549], [3.846, 3.652, 17.279], [7.015, 3.744, 17.979], [5.35, 0.889, 18.236], [4.027, 0.201, 21.647], [7.339, 0.088, 20.588], [5.741, 2.932, 20.947], [9.032, 2.853, 20.507]]}}], "notes_on_the_results": {"why_null": "Values of electron_barrier_eV, hole_barrier_eV, barrier_standard_error_eV, barrier_standard_error_is and rough_electron_barrier_at_the_opposite_face_eV that aren't known to be sound are left out.", "notes": ["in cell 1 one or more of the contact's atoms have at least four O neighbours, as in their oxide, which the mixed layer's thickness can miss; the barrier is that of this reacted interface", "the relaxation of cell 1 stopped before it had settled, so those values aren't a fully relaxed interface's", "in its cell the two crystals have mixed, so the interface isn't abrupt: the barrier there is that of the mixed layer found, and not of the contact's own crystal and face, and the interface energy includes the heat of that reaction, as far as this thin cell and short search let it go", "the search could add or remove atoms at the chemical potentials given, as if from a reservoir, and the interface energy includes what that gained; had the two crystals been their only source, with pure elements left over, the same cells would give −0.93 J/m², or less if those elements reacted in turn"]}, "run_times": ["structure search with the learned potential PET-MAD (93 atoms): 298 s on 16 vCPUs (AMD EPYC).", "structure search with the learned potential PET-MAD (94 atoms): 637 s on 16 vCPUs (AMD EPYC).", "r²SCAN relaxation of a contact's cell in our DFT code (94 atoms): 256 s on 16 vCPUs (Intel Xeon).", "r²SCAN single point of a contact's cell in our DFT code (94 atoms): 167 s on 16 vCPUs (AMD EPYC).", "r²SCAN single point of the bulk semiconductor in our DFT code (4 atoms): 3 s on 16 vCPUs (AMD EPYC).", "r²SCAN single points of the bulk references in our DFT code, 6 runs (1 to 4 atoms): 3 to 8 s each on 8 vCPUs (AMD EPYC, Intel Xeon)."]}